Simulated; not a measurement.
{"formula": "PbTiO3", "space_group": "P4mm", "property": "a dopant's or impurity's charge states, levels and formation energy", "of": {"defect": "Pt on Pb's site"}, "series": ["Guests on Pb's site in PbTiO3 (P4mm)", "Pt on Pb's site in different crystals"], "results": {"r²SCAN": {"method": {"name": "r²SCAN supercell at one k-point, searched from several starting structures in PBEsol, corrected for its size, and set against HSE06's band edges, with the energies of the states that are stable or nearly so from a larger supercell of 115 atoms", "program": "VASP 6.6.1 for the supercells and the alignment of the band edges, and our DFT code for the host's permittivities, gap in HSE06 and competing phases, with our own scripts for the search, the relaxations and the size correction", "known_error": "As it's run here, against 33 measured levels of 4d and 5d metals on a site (21 in Si or Ge), this method was 0.18 eV off on average, or 14% of the gap (35% at worst), and mostly too high, where guessing mid-gap is 26% off. Any that it didn't find in the gap (5) count as at its edge. That passed our mark. The tests of the method as it's run here weren't blind: the calculation, and our rules for which values count, were refined after results on those cases had been seen, though nothing was fitted to them. Formation energies were checked only for 8 interstitial 3d metals in Si, and were 0.43 eV (16%) from measured ones on average, and mostly too low.", "formation_energies": "They are VASP's, all lowered by 0.14 eV, which is our DFT code's difference from it on single points at a charge of 0, each with its own elements. That is because VASP's PAW files here are lighter."}, "values": {"host_band_gap_in_HSE06_eV": 3.06, "stable_charges": [2, 1, 0], "further_charges_may_be_stable": true, "transition_levels": [{"charges": "+2/+1", "above_valence_band_eV": 0.17, "below_conduction_band_eV": 2.89}, {"charges": "+1/0", "above_valence_band_eV": 0.27, "below_conduction_band_eV": 2.79}], "formation_energy_with_fermi_level_at_valence_band_top_eV": {"+2": 0.85, "+1": 1.02, "0": 1.29}, "formation_energy_with_fermi_level_in_mid_gap_eV": 1.29, "growth_for_these_energies": {"favours_the_defect": "most", "chemical_potentials_from_elements_at_0_K_eV": {"Pt": 0.0, "Pb": -1.58}, "in_equilibrium_with": ["elemental Pt", "solid PbPt₂O₄ from the Materials Project", "solid PbTi₃O₇ from the Materials Project"]}, "unpaired_electrons": {"+2": 0, "+1": 1, "0": 0}}, "bader_charges": {"method": "Bader's partition of r²SCAN's density in our DFT code, on VASP's structures and spins, in units of e. They are usually much smaller than formal charges.", "by_the_cell's_charge": {"+2": {"guest": 1.55, "atom_that_it_replaces": 1.43, "nearest_neighbours": [{"element": "O", "count": 5, "mean_charge": -1.07, "in_the_perfect_crystal": -1.23}]}, "+1": {"guest": 1.11, "atom_that_it_replaces": 1.43, "nearest_neighbours": [{"element": "O", "count": 4, "mean_charge": -1.13, "in_the_perfect_crystal": -1.27}]}, "0": {"guest": 0.8, "atom_that_it_replaces": 1.43, "nearest_neighbours": [{"element": "O", "count": 4, "mean_charge": -1.18, "in_the_perfect_crystal": -1.27}]}}}, "second_code": {"method": "Our DFT code repeated the stable states in r²SCAN as single points on VASP's structures and spins, with its own PAW files and its own energies of the elements. It then searched each for a lower electronic state, with the spin free and the atoms held. The structures, the band edges, any change in a larger supercell and any hydrogen-like estimate are taken from the first calculation, so those aren't checked.", "levels_above_valence_band": {"(+2/+1)": {"VASP_eV": 0.17, "dft_eV": 0.11, "difference_as_percent_of_the_gap": -2.0}, "(+1/0)": {"VASP_eV": 0.27, "dft_eV": 0.29, "difference_as_percent_of_the_gap": 0.7}}, "formation_energy_from_the_elements_in_mid_gap": {"VASP_eV": 3.01, "dft_eV": 2.87, "difference_as_percent": -4.7}, "search_by_charge": {"+2": "It found no state more than 0.05 eV lower.", "+1": "It found no state more than 0.05 eV lower.", "0": "It found no state more than 0.05 eV lower."}}, "g0w0": {"method": "Our DFT code ran G₀W₀ from r²SCAN, without spin–orbit coupling, on the host's own cell, with a k-mesh of 4×4×3, and on the defect's closed shells, with the supercell's 60 sites and one k-point. A closed shell's quasiparticle gives the level with the atoms held, and our own code corrects that for the cell's size, taking its charge as a point. VASP's energy of the relaxation that follows is added where an electron leaves, and subtracted where one arrives. A level that takes several electrons at once is the mean of its steps. These levels weren't converged in the cell's size or checked against measurements, and a d or f level can depend strongly on the functional from which G₀W₀ starts.", "host's_gap_eV": 3.33, "levels": {"(+2/+1)": {"r²SCAN's_level_as_percent_of_HSE06's_gap": 6, "G₀W₀'s_level_above_its_valence_band_eV": 0.28, "as_percent_of_its_gap": 8, "steps": [{"from_charge": 2, "to_charge": 1, "G₀W₀'s_level_with_the_atoms_held_eV": 1.72, "r²SCAN's_relaxation_energy_eV": 1.58, "change_in_a_larger_supercell_eV": 0.13}]}, "(+1/0)": {"r²SCAN's_level_as_percent_of_HSE06's_gap": 9, "G₀W₀'s_level_above_its_valence_band_eV": 0.14, "as_percent_of_its_gap": 4, "steps": [{"from_charge": 0, "to_charge": 1, "G₀W₀'s_level_with_the_atoms_held_eV": -0.34, "r²SCAN's_relaxation_energy_eV": 0.49, "change_in_a_larger_supercell_eV": -0.01}]}}}}, "HSE06": {"method": {"name": "HSE06 supercell at one k-point, with the atoms relaxed from where r²SCAN left them after a search in PBEsol, and corrected for its size, with r²SCAN's changes of energy in a larger supercell of 115 atoms", "program": "Our DFT code, after the semilocal runs in VASP 6.6.1, with our own scripts for the search, the relaxations and the size correction", "known_error": "As it's run here, against 33 measured levels of 4d and 5d metals on a site (21 in Si or Ge), this method was 0.12 eV off on average, or 10% of the gap (32% at worst), and mostly too high, where guessing mid-gap is 26% off. Any that it didn't find in the gap (6) count as at its edge. That passed our mark. The tests of the method as it's run here weren't blind: the calculation, and our rules for which values count, were refined after results on those cases had been seen, though nothing was fitted to them."}, "values": {"host_band_gap_eV": 3.12, "stable_charges": [4, 1, 0], "further_charges_may_be_stable": true, "transition_levels": [{"charges": "+4/+1", "above_valence_band_eV": 0.02, "below_conduction_band_eV": 3.1}, {"charges": "+1/0", "above_valence_band_eV": 0.22, "below_conduction_band_eV": 2.89}], "capture_of_a_carrier": {"charge_before": 1, "captures": "electron", "zero_phonon_line_eV": 2.89, "relaxation_energy_eV": 0.98, "mean_phonon_energy_meV": 71, "huang_rhys_factor": 13.9, "classical_barrier_to_nonradiative_capture_eV": 0.93, "emission_peak_if_radiative_eV": 1.91, "emission_width_at_300_K_eV": 0.66}}}, "DD-RSH-CAM": {"method": {"name": "DD-RSH-CAM supercell at one k-point, with the atoms relaxed from where r²SCAN left them after a search in PBEsol, and corrected for its size, with r²SCAN's changes of energy in a larger supercell of 115 atoms", "program": "Our DFT code, after the semilocal runs in VASP 6.6.1, with our own scripts for the search, the relaxations and the size correction", "known_error": "As it's run here, against 31 measured levels of 4d and 5d metals on a site (21 in Si or Ge), this method was 0.17 eV off on average, or 13% of the gap (32% at worst), and mostly too high, where guessing mid-gap is 25% off. Any that it didn't find in the gap (6) count as at its edge. That passed our mark. It gave no value for 2 more. The tests of the method as it's run here weren't blind: the calculation, and our rules for which values count, were refined after results on those cases had been seen, though nothing was fitted to them."}, "values": {"host_band_gap_eV": 3.86, "stable_charges": [4, 1, 0], "further_charges_may_be_stable": true, "transition_levels": [{"charges": "+4/+1", "above_valence_band_eV": 0.28, "below_conduction_band_eV": 3.58}, {"charges": "+1/0", "above_valence_band_eV": 0.42, "below_conduction_band_eV": 3.44}], "capture_of_a_carrier": {"charge_before": 1, "captures": "electron", "zero_phonon_line_eV": 3.44, "relaxation_energy_eV": 1.04, "mean_phonon_energy_meV": 72, "huang_rhys_factor": 14.5, "classical_barrier_to_nonradiative_capture_eV": 1.37, "emission_peak_if_radiative_eV": 2.39, "emission_width_at_300_K_eV": 0.69}}}}, "formation_energy_from_the_elements_in_mid_gap": {"about": "The guest comes from its element at 0 K, and any atom that it replaces returns to its own, so no compound limits their chemical potentials. The Fermi level is in the middle of HSE06's gap, and each method has its own lowest charge there. The elements have r²SCAN's structures and magnetic orders in each method, but for weak moments and moves worth under 0.05 eV, and any change that r²SCAN found in a larger supercell is added in each. Unless it's noted otherwise, the r²SCAN and rev-vdW-DF2 values are VASP's, shifted by our DFT code's difference from it on single points in r²SCAN. The HSE06 value comes from the same code and supercells as its levels, with no dispersion forces. The rev-vdW-DF2 value comes from single points in VASP on r²SCAN's structures and spins, at each charge within 0.5 eV of the lowest in r²SCAN. HSE06's and rev-vdW-DF2's formation energies haven't been checked against measurements. HSE06's value rests on elemental Pt, and a hybrid is poorly suited to a metal with partly filled d bands.", "r²SCAN": {"program": "VASP, shifted towards our DFT code", "charge": 0, "energy_eV": 2.87}, "HSE06": {"program": "our DFT code", "charge": 0, "energy_eV": 2.26, "by_charge_with_fermi_level_at_valence_band_top_eV": {"+4": 1.99, "+1": 2.04, "0": 2.26}}, "rev-vdW-DF2": {"program": "VASP, shifted towards our DFT code", "charge": 0, "energy_eV": 2.94}, "agreement": {"on_the_sign": "they agree", "spread_eV": 0.68, "spread_as_percent_of_the_mean_size": 25}}, "explaining_quantities": {"about": "These are for the first supercell, and the charges that came out stable, except those whose energy is only an estimate. Each functional relaxes from the last one's structure, and stops once it's predicted to gain under 8 meV more (16 in r²SCAN, after its first step), so distances may be a few hundredths of an Å off its own minimum, or still the last one's. One k-point can split bonds that should be equal, by as much as 6% for a soft centre in a narrow gap, and so a splitting of that size doesn't show a real distortion. A guest's move off its site may be false too. Orbitals are Kohn–Sham ones at the supercell's one k-point, which misses the band edges, and count from that functional's own valence-band top with no correction for the cell's charge, so they aren't transition levels. The nearest atoms needn't all be bonded.", "host_band_edges_on_r²SCAN's_structure_with_the_mean_potentials_aligned": {"r²SCAN": {"valence_band_top_eV": 0.0, "conduction_band_bottom_eV": 2.14}, "HSE06": {"valence_band_top_eV": -0.37, "conduction_band_bottom_eV": 2.69}}, "host_static_permittivity_in_r²SCAN_principal_values": [16.8, 52.2, 52.2], "r²SCAN": {"moments_and_shares": "within VASP's atomic spheres", "nearest_atoms_of_the_replaced_atom_Å": {"O": [2.48, 2.49, 2.49, 2.49, 2.8, 2.8, 2.81, 2.81]}, "by_charge": {"+2": {"nearest_atoms_Å": {"O": [1.91, 2.04, 2.05, 2.06, 2.07, 3.08], "Ti": [3.0, 3.02]}, "guest_off_its_site_Å": 0.7, "largest_move_of_a_host_atom_Å": 0.49, "the_cell's_moment_μB": 0, "highest_filled_orbital": {"eV": -0.58, "percent_on_the_guest": 4}, "lowest_empty_orbital": {"eV": 0.82, "percent_on_the_guest": 55}}, "+1": {"nearest_atoms_Å": {"O": [1.93, 1.93, 2.02, 2.02], "Ti": [2.92, 2.93, 2.94, 2.94]}, "guest_off_its_site_Å": 1.33, "largest_move_of_a_host_atom_Å": 0.17, "the_cell's_moment_μB": 1, "moment_on_the_guest_μB": 0.51, "highest_filled_orbital": {"eV": -0.46, "percent_on_the_guest": 48}, "lowest_empty_orbital": {"eV": 0.2, "percent_on_the_guest": 56}}, "0": {"nearest_atoms_Å": {"O": [2.02, 2.01, 2.02, 2.02], "Ti": [2.84, 2.85, 2.86, 2.87]}, "guest_off_its_site_Å": 1.49, "largest_move_of_a_host_atom_Å": 0.13, "the_cell's_moment_μB": 0, "highest_filled_orbital": {"eV": -0.21, "percent_on_the_guest": 52}, "lowest_empty_orbital": {"eV": 2.21, "percent_on_the_guest": 3}}}}, "HSE06": {"moments_and_shares": "Hirshfeld's and Voronoi's, in our DFT code", "nearest_atoms_of_the_replaced_atom_Å": {"O": [2.46, 2.46, 2.46, 2.46, 2.82, 2.82, 2.82, 2.82]}, "by_charge": {"+4": {"nearest_atoms_Å": {"O": [1.9, 1.91, 1.92, 1.92], "Ti": [3.0, 3.03, 3.04, 3.04]}, "guest_off_its_site_Å": 1.18, "largest_move_of_a_host_atom_Å": 0.76, "the_cell's_moment_μB": 2, "moment_on_the_guest_μB": 0.92, "highest_filled_orbital": {"eV": -0.54, "percent_on_the_guest": 3}, "lowest_empty_orbital": {"eV": 0.93, "percent_on_the_guest": 44}}, "+1": {"nearest_atoms_Å": {"O": [1.91, 1.91, 2.0, 2.0], "Ti": [2.93, 2.94, 2.94, 2.94]}, "guest_off_its_site_Å": 1.31, "largest_move_of_a_host_atom_Å": 0.18, "the_cell's_moment_μB": 1, "moment_on_the_guest_μB": 0.56, "highest_filled_orbital": {"eV": -0.58, "percent_on_the_guest": 2}, "lowest_empty_orbital": {"eV": 1.12, "percent_on_the_guest": 52}}, "0": {"nearest_atoms_Å": {"O": [2.0, 2.0, 2.0, 2.0], "Ti": [2.85, 2.85, 2.86, 2.86]}, "guest_off_its_site_Å": 1.46, "largest_move_of_a_host_atom_Å": 0.12, "the_cell's_moment_μB": 0, "highest_filled_orbital": {"eV": -0.35, "percent_on_the_guest": 32}, "lowest_empty_orbital": {"eV": 3.23, "percent_on_the_guest": 2}}}}, "DD-RSH-CAM": {"moments_and_shares": "Hirshfeld's and Voronoi's, in our DFT code", "nearest_atoms_of_the_replaced_atom_Å": {"O": [2.45, 2.45, 2.45, 2.45, 2.83, 2.83, 2.83, 2.83]}, "by_charge": {"+4": {"nearest_atoms_Å": {"O": [1.89, 1.89, 1.92, 1.93], "Ti": [2.98, 3.02, 3.04, 3.05]}, "guest_off_its_site_Å": 1.18, "largest_move_of_a_host_atom_Å": 0.78, "the_cell's_moment_μB": 2, "moment_on_the_guest_μB": 0.88, "highest_filled_orbital": {"eV": -0.5, "percent_on_the_guest": 3}, "lowest_empty_orbital": {"eV": 1.58, "percent_on_the_guest": 42}}, "+1": {"nearest_atoms_Å": {"O": [1.9, 1.9, 1.99, 1.99], "Ti": [2.94, 2.94, 2.94, 2.95]}, "guest_off_its_site_Å": 1.28, "largest_move_of_a_host_atom_Å": 0.18, "the_cell's_moment_μB": 1, "moment_on_the_guest_μB": 0.59, "highest_filled_orbital": {"eV": -0.59, "percent_on_the_guest": 2}, "lowest_empty_orbital": {"eV": 1.76, "percent_on_the_guest": 53}}, "0": {"nearest_atoms_Å": {"O": [1.99, 1.99, 1.99, 2.0], "Ti": [2.85, 2.85, 2.86, 2.86]}, "guest_off_its_site_Å": 1.44, "largest_move_of_a_host_atom_Å": 0.13, "the_cell's_moment_μB": 0, "highest_filled_orbital": {"eV": -0.38, "percent_on_the_guest": 28}, "lowest_empty_orbital": {"eV": 3.96, "percent_on_the_guest": 2}}}}}, "structure": {"host": {"relaxed_in": "r²SCAN", "relaxed_by": "our DFT code", "cell": {"a": 3.842, "c": 4.483}, "sites": [["Pb", "1a", 0, 0, 0], ["Ti", "1b", 0.5, 0.5, 0.4515], ["O", "1b", 0.5, 0.5, 0.8398], ["O", "2c", 0.5, 0, 0.3487]], "starting_structure": "a measured one from the Crystallography Open Database"}, "defect_in_r²SCAN": {"supercell_vectors_Å": [[7.685, -3.842, 4.483], [3.842, 7.685, -4.483], [-3.842, 7.685, 4.483]], "the_16_nearest_atoms_from_the_guest_by_charge_Å": {"+2": [["O", 0.0, 1.43, 1.27], ["O", -1.57, -0.57, 1.16], ["O", 1.57, -0.58, 1.17], ["O", 1.53, 1.01, -0.95], ["O", -1.51, 1.01, -0.99], ["Ti", 2.04, 1.35, 1.74], ["Ti", -2.02, 1.35, 1.79], ["O", 0.0, -2.75, 1.38], ["O", -1.88, -2.56, -0.96], ["O", 1.92, -2.56, -0.92], ["Pb", 0.0, 3.42, -0.39], ["Ti", 1.85, 1.21, -2.73], ["Ti", -1.83, 1.23, -2.79], ["O", 0.0, 1.22, -3.35], ["Ti", -1.87, -2.57, 1.69], ["Ti", 1.87, -2.57, 1.69]], "+1": [["O", -1.92, 0.01, 0.21], ["O", 1.92, 0.0, 0.21], ["O", -0.01, 2.01, 0.19], ["O", 0.01, -2.01, 0.21], ["Ti", -1.99, -2.04, 0.65], ["Ti", 1.99, 2.06, 0.62], ["Ti", 2.02, -2.04, 0.64], ["Ti", -2.0, 2.05, 0.66], ["Pb", 0.02, 0.03, 3.25], ["O", -1.98, -2.01, -1.92], ["O", 2.01, -2.0, -1.93], ["O", 2.01, 2.0, -1.94], ["O", -2.01, 2.01, -1.94], ["O", 1.95, 1.96, 2.37], ["O", -1.94, -1.94, 2.4], ["O", -1.93, 1.95, 2.41]], "0": [["O", -2.01, 0.01, 0.08], ["O", -0.01, 2.01, 0.07], ["O", 0.0, -2.02, 0.1], ["O", 2.02, 0.01, 0.09], ["Ti", 1.99, -1.97, 0.51], ["Ti", -1.99, -1.98, 0.5], ["Ti", 1.98, 2.0, 0.49], ["Ti", -1.99, 2.0, 0.52], ["Pb", 0.01, 0.03, 3.07], ["O", -1.98, -1.99, -2.1], ["O", 2.0, -1.99, -2.11], ["O", 2.01, 2.0, -2.12], ["O", -2.0, 2.01, -2.12], ["O", -1.96, -1.93, 2.26], ["O", 1.97, -1.92, 2.27], ["O", 1.96, 1.97, 2.24]]}}}, "notes": {"on all the methods": ["Charges from +4 to 0 were calculated, in a supercell of 60 atoms whose images lie 9.7 Å apart. There, at one mean-value k-point, away from Γ, VASP relaxed 68 defect structures with PBEsol, and then, with r²SCAN, the best at each charge that the defect held. A relaxation stops, often at its first step in the second functional, once it is predicted to gain under 4 meV more in the first or 8 meV in the second (16 after its first step), and that gain is counted. One that runs out of steps may have up to 50 meV left. The size correction (after Kumagai and Oba) uses a static permittivity of 17 to 52 by axis. Of the structures in PBEsol, 36 began from random distortions, at charges of +2, +1 and 0. Where PBEsol left other forms near the best there, the lowest few were relaxed in r²SCAN too. Last, eight in PBEsol began from the best structure of a nearby charge. That stage found no clearly lower state that is counted.", "Only the nearest neighbours are listed, so longer bonds may be left out.", "Every value leaves out spin–orbit coupling, which in r²SCAN narrows the host's gap by 0.02 eV (1%). It is strong in the 5d shell of Pt, so any level or spin that involves that shell is less sure.", "The host was relaxed with its symmetry kept. On a coarser k-mesh that both codes took, VASP's gap with the supercell's PAW files differs from our DFT code's in HSE06 by −0.065 eV (−2.1%), and in DD-RSH-CAM by −0.062 eV (−1.7%). The conduction-band bottom is set by our DFT code's gap, so depths below it from VASP's cells would change by as much against VASP's own.", "DD-RSH-CAM's share of exact exchange comes from the electronic permittivity in r²SCAN, and wasn't made self-consistent. Fitted to the screening in the random-phase approximation on r²SCAN's bands, its inverse range is 1.40 Å⁻¹.", "The search can still miss a lower structure. In 91 settled defects of a random sample, twelve further random starting structures at each charge that they held lowered the least energy at some Fermi level by over 0.1 eV in 11, in r²SCAN's first supercell. The median of those falls was 0.4 eV (17% of the gap), and the largest 1.9 eV. Counting unstable charges too, 27 of 424 states fell by over 0.1 eV. This record's values include no such further random structures.", "To scale any error here, 0.1 eV is 3.3% of this crystal's gap in HSE06. The tests and other runs of ours that the methods' notes cite mostly used earlier builds of the programs."], "on r²SCAN": ["Aligned by the mean electrostatic potential, HSE06's valence-band top lies 0.37 eV below r²SCAN's, and its conduction-band bottom 0.55 eV above r²SCAN's, whose gap is 2.14 eV with the supercell's settings. Unless it is said below, a deep level stays put while those edges move, so its depth changes by that edge's shift.", "With r²SCAN, VASP also relaxed the states that are stable or nearly so in a larger supercell, of 115 atoms whose images lie 12.2 Å apart, and corrected them likewise. That changed their energies by −0.15 eV at +2, −0.02 eV at +1 and −0.03 eV at 0. The results include those changes, while the structures and the relaxation that follows a capture are the first cell's. Any other charge takes the change of the nearest one that was repeated. Counting from the valence-band top, the first cell alone gave (+2/+1) at 0.04 eV; (+1/0) at 0.27 eV. A still larger cell might move (+2/+1) by up to as much again, either way.", "At a charge of +1, with one unpaired electron and 52% of the atoms' spin on one Pt, it has 4 O at 1.93 to 2.02 Å, where Pb had 8 O at 2.48 to 2.81 Å (of which 4 O are now 3.41 to 3.44 Å away), and lies 1.3 Å off the site. At a charge of 0, it has 4 O at 2.02 Å, where Pb had 8 O at 2.48 to 2.81 Å (of which 4 O are now 3.50 to 3.55 Å away), and lies 1.5 Å off the site.", "Of that relaxation, 0.28 eV is the correction for the cell's size, mostly for the ions' polarisation beyond it. The motion and its forces are only those within the cell. By the forces that set off that motion, the phonons' mean energy is 67 meV, and so the Huang–Rhys factor is 13. That makes the band 0.57 eV wide at half its height in the cold, and 0.62 eV at 300 K. The two states' parabolas cross 1.0 eV up, which is the classical barrier to capture without light. Any error in HSE06's gap passes into these energies. Stiff modes rule the phonons' mean energy, so the Huang–Rhys factor is a lower bound. This isn't the light of a transition within Pt's own d or f shells, which wasn't calculated. In our tests of an earlier version of this method in GaN, emission peaks were 0.15 to 0.9 eV too low, or 4 to 26% of its gap.", "Where Pt has a partly filled d or f shell, its levels are less sure, since r²SCAN misplaces such a shell. At a charge of +4 a state with two unpaired electrons lay lowest in PBEsol, but had some of its charge in a band. So the one that was kept, with no unpaired electrons, may be an excited state, and that charge more stable than it seems. No run was made at a negative charge, since the search stops where PBEsol shows no level of the defect's own for more electrons, so such a state isn't ruled out. That near the valence-band top, and at so high a charge, (+2/+1) may not lie in the gap at all, given the error of the correction for the cell's size.", "With the Fermi level at the valence-band top, the formation energy is 1.90 eV at a charge of +3. By these runs that charge is never stable, and in a larger cell the defect may not keep it.", "No formation energy is given at a charge of +4, where the spin that lay lowest in PBEsol had some of its charge in a band, so that the one that was kept may be an excited state.", "O₂ is taken as no richer than at 1000 K and 1 bar, and all else is at 0 K.", "The level (+2/+1) lies inside r²SCAN's own valence band, and would leave the gap if it moved with that edge to HSE06's. The level (+1/0) lies inside r²SCAN's own valence band, and would leave the gap if it moved with that edge to HSE06's. The charge +1 is stable by only 0.05 eV, which is within this method's error, so it may not be stable at all. In such a compound of Pb and Ti, HSE06's gap may be too wide as well as too narrow, and the levels' depths err with it. The edges' error also passes into the formation energies of charged states, and of those with a shallow or localised carrier.", "The chemical potentials rest on energies at 0 K in r²SCAN, by our DFT code, of the elements, the host and any competing phases, each relaxed within its symmetry and searched for lower magnetic states in small cells. Those phases were picked from lists of known and predicted crystals by earlier calculations and learned potentials' estimates, so one may have been missed. Unmeasured cells that seem to be only the host with a little of the guest weren't counted."], "on HSE06": ["Our DFT code then relaxed the perfect cell and six of the defect's structures in HSE06, on the same lattice. The perfect cell's atoms moved by up to 0.04 Å, which gained 0.22 eV, and the defect's structures were given the same moves beforehand. The valence-band top and the gap of 3.12 eV are HSE06's by our DFT code for the crystal's own cell, whose atoms were relaxed likewise, but on a k-mesh and with its symmetry kept. That widened the gap by 0.06 eV.", "At each structure's end our DFT code searched for a lower electronic state, with the net spin free. The atoms were held in that search, so it can miss a state that is lower only once they have moved. For the states that count it found none more than 0.03 eV lower.", "With r²SCAN, VASP also relaxed the states that are stable or nearly so in a larger supercell, of 115 atoms whose images lie 12.2 Å apart, and corrected them likewise. That changed their energies by −0.15 eV at +2, −0.02 eV at +1 and −0.03 eV at 0. HSE06 wasn't run in that cell, and its energies at those charges are given the same changes. A still larger cell might move a level by up to as much again, either way. Any other charge takes the change of the nearest one that was repeated.", "As the Fermi level rises through the gap, the defect's charge goes from +4 to +1, then 0. (+4/+1) lies 0.02 eV above the valence-band top and 3.10 eV below the conduction-band bottom. It takes more than one electron at once (negative U), and there the charge +3 lies 1.37 eV higher and +2 lies 0.08 eV higher. (+1/0) lies 0.22 eV above the valence-band top and 2.89 eV below the conduction-band bottom. No negative state was found to be stable in the gap.", "Counting from the valence-band top, the study from r²SCAN's energies, in HSE06's gap of 3.06 eV on r²SCAN's structure, has (+2/+1) at 0.17 eV; (+1/0) at 0.27 eV.", "At a charge of 0, it has 4 O at 2.00 Å, where Pb had 8 O at 2.45 to 2.83 Å (of which 4 O are now 3.52 to 3.57 Å away), and lies 1.5 Å off the site.", "At a charge of +2 it can rearrange, but the best such structure that was found misses being stable by 0.08 eV where it comes nearest: it has 5 O at 1.89 to 2.06 Å, where Pb had 8 O at 2.45 to 2.83 Å (of which 3 O are now 3.09 to 3.35 Å away), and lies 0.7 Å off the site.", "The defect's own relaxation in HSE06 gained 0.94 eV at +4, 0.14 eV at +3, 0.06 eV at +2, 0.03 eV at +1 and 0.03 eV at 0.", "At a charge of +1 the defect can capture an electron from the conduction-band bottom, which frees 2.89 eV. Of that relaxation, 0.30 eV is the correction for the cell's size, mostly for the ions' polarisation beyond it. The motion and its forces are only those within the cell. By the forces that set off that motion, the phonons' mean energy is 71 meV, and so the Huang–Rhys factor is 14. That makes the band 0.62 eV wide at half its height in the cold, and 0.66 eV at 300 K. The two states' parabolas cross 0.93 eV up, which is the classical barrier to capture without light. Any error in HSE06's gap passes into these energies. Stiff modes rule the phonons' mean energy, so the Huang–Rhys factor is a lower bound. This isn't the light of a transition within Pt's own d or f shells, which wasn't calculated. This hybrid's light, as it's calculated here, wasn't checked against measurement.", "Where Pt has a partly filled d or f shell, its levels are less sure, since its starting structures and spins come from semilocal functionals, and a hybrid too can misplace such a shell. No run was made at a negative charge, since the search stops where PBEsol shows no level of the defect's own for more electrons, so such a state isn't ruled out. That near the valence-band top, and at so high a charge, (+4/+1) may not lie in the gap at all, given the error of the correction for the cell's size.", "In such a compound of Pb and Ti, HSE06's gap may be too wide as well as too narrow, and the levels' depths err with it."], "on DD-RSH-CAM": ["Our DFT code then relaxed the perfect cell and six of the defect's structures in DD-RSH-CAM, on the same lattice. The perfect cell's atoms moved by up to 0.05 Å, which gained 0.43 eV, and the defect's structures were given the same moves beforehand. The valence-band top and the gap of 3.86 eV are DD-RSH-CAM's by our DFT code for the crystal's own cell, whose atoms were relaxed likewise, but on a k-mesh and with its symmetry kept. That widened the gap by 0.10 eV. DD-RSH-CAM's share of exact exchange falls from 100% at short range to 17% at long range, which is the inverse of the crystal's electronic permittivity, and is half way between at 0.3 Å. Where a band edge is made of d levels whose shell isn't full, DD-RSH-CAM's gap can be far too wide: by 1 to 3 eV in the monoxides from MnO to NiO (Liu et al., 2020, J. Phys.: Condens. Matter 32, 015502). In our tests it is 0.7 eV too wide in TiO₂, whose shell is empty, and in LiCoO₂, whose cobalt has no moment, it is 6.5 eV where HSE06 gives 4.2.", "At each structure's end our DFT code searched for a lower electronic state, with the net spin free. The atoms were held in that search, so it can miss a state that is lower only once they have moved. For the states that count it found none more than 0.03 eV lower.", "With r²SCAN, VASP also relaxed the states that are stable or nearly so in a larger supercell, of 115 atoms whose images lie 12.2 Å apart, and corrected them likewise. That changed their energies by −0.15 eV at +2, −0.02 eV at +1 and −0.03 eV at 0. DD-RSH-CAM wasn't run in that cell, and its energies at those charges are given the same changes. A still larger cell might move a level by up to as much again, either way. Any other charge takes the change of the nearest one that was repeated.", "As the Fermi level rises through the gap, the defect's charge goes from +4 to +1, then 0. (+4/+1) lies 0.28 eV above the valence-band top and 3.58 eV below the conduction-band bottom. It takes more than one electron at once (negative U), and there the charge +3 lies 1.43 eV higher and +2 lies 0.25 eV higher. (+1/0) lies 0.42 eV above the valence-band top and 3.44 eV below the conduction-band bottom. No negative state was found to be stable in the gap.", "Counting from the valence-band top, the study from r²SCAN's energies, in HSE06's gap of 3.1 eV, has (+2/+1) at 0.17 eV; (+1/0) at 0.27 eV.", "At a charge of +1, with one unpaired electron and 55% of the atoms' spin on one Pt, it has 4 O at 1.90 to 1.99 Å, where Pb had 8 O at 2.44 to 2.84 Å (of which 4 O are now 3.44 to 3.47 Å away), and lies 1.3 Å off the site. At a charge of +4, with two unpaired electrons and 41% of the atoms' spin on one Pt, it has 4 O at 1.89 to 1.93 Å, where Pb had 8 O at 2.44 to 2.84 Å (of which 4 O are now 3.36 to 3.95 Å away), and lies 1.2 Å off the site, and one O atom has moved 0.8 Å away from the defect's site. At a charge of 0, it has 4 O at 1.99 Å, where Pb had 8 O at 2.44 to 2.84 Å (of which 4 O are now 3.53 to 3.57 Å away), and lies 1.4 Å off the site.", "At a charge of +2 it can rearrange, but the best such structure that was found misses being stable by 0.25 eV where it comes nearest: it has 5 O at 1.87 to 2.05 Å, where Pb had 8 O at 2.44 to 2.84 Å (of which 3 O are now 3.10 to 3.39 Å away), and lies 0.7 Å off the site.", "The defect's own relaxation in DD-RSH-CAM gained 1.16 eV at +4, 0.29 eV at +3, 0.12 eV at +2, 0.06 eV at +1 and 0.05 eV at 0.", "At a charge of +1 the defect can capture an electron from the conduction-band bottom, which frees 3.44 eV. Of that relaxation, 0.31 eV is the correction for the cell's size, mostly for the ions' polarisation beyond it. The motion and its forces are only those within the cell. By the forces that set off that motion, the phonons' mean energy is 72 meV, and so the Huang–Rhys factor is 14. That makes the band 0.65 eV wide at half its height in the cold, and 0.69 eV at 300 K. The two states' parabolas cross 1.4 eV up, which is the classical barrier to capture without light. Any error in DD-RSH-CAM's gap passes into these energies. Stiff modes rule the phonons' mean energy, so the Huang–Rhys factor is a lower bound. This isn't the light of a transition within Pt's own d or f shells, which wasn't calculated. This hybrid's light, as it's calculated here, wasn't checked against measurement.", "Where Pt has a partly filled d or f shell, its levels are less sure, since its starting structures and spins come from semilocal functionals, and a hybrid too can misplace such a shell. No run was made at a negative charge, since the search stops where PBEsol shows no level of the defect's own for more electrons, so such a state isn't ruled out. That near the valence-band top, and at so high a charge, (+4/+1) may not lie in the gap at all, given the error of the correction for the cell's size.", "The search can miss holes that are trapped on separate anions, and the hybrid was given a further start for them only where its notes say so, on one choice of atoms. So a state with several holes may lie lower than any here, by some tenths of an eV or more, which would move or add levels on the valence band's side."]}, "run_times": ["HSE06 single point, with a search for lower states, in our DFT code, 2 runs (60 atoms): 124 to 396 s each on 8 vCPUs (AMD EPYC).", "HSE06 relaxation, with a search for lower states, in our DFT code, 8 runs (60 atoms): 192 to 3,544 s each on 8 vCPUs (AMD EPYC, Intel Xeon).", "HSE06 band edges of the host in our DFT code (5 atoms): 8 s on 16 vCPUs (AMD EPYC).", "HSE06 relaxation of the host's own cell in our DFT code (5 atoms): 46 s on 8 vCPUs (Intel Xeon).", "HSE06 band edges of the host in our DFT code (5 atoms): 23 s on 8 vCPUs (Intel Xeon).", "DD-RSH-CAM single point, with a search for lower states, in our DFT code, 2 runs (60 atoms): 317 to 433 s each on 8 vCPUs (AMD EPYC, Intel Xeon).", "DD-RSH-CAM relaxation, with a search for lower states, in our DFT code, 8 runs (60 atoms): 430 to 5,119 s each on 8 vCPUs (AMD EPYC, Intel Xeon).", "DD-RSH-CAM band edges of the host in our DFT code (5 atoms): 13 s on 16 vCPUs (AMD EPYC).", "DD-RSH-CAM relaxation of the host's own cell in our DFT code (5 atoms): 74 s on 8 vCPUs (Intel Xeon).", "DD-RSH-CAM band edges of the host in our DFT code (5 atoms): 29 s on 8 vCPUs (AMD EPYC).", "HSE06 single point of a reference in our DFT code, 2 runs (1 atoms): 17 to 18 s each on 8 vCPUs (AMD EPYC).", "r²SCAN single point, with a search for lower states, in our DFT code, 4 runs (60 atoms): 42 to 249 s each on 8 vCPUs (AMD EPYC, Intel Xeon).", "r²SCAN single point of a reference in our DFT code, 2 runs (1 atoms): 3 to 5 s each on 8 vCPUs (AMD EPYC).", "G₀W₀ of the host in our DFT code (5 atoms): 8 s on 16 vCPUs (AMD EPYC).", "G₀W₀ of a doped supercell in our DFT code, 2 runs (60 atoms): 51 to 467 s each on 16 vCPUs (AMD EPYC, Intel Xeon)."]}